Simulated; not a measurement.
{"formula": "C4H14N16O2", "space_group": "P-1", "property": "orbital make-up of the electronic states", "method": {"name": "r²SCAN+rVV10, with Löwdin's projections of the states", "program": "our DFT code", "known_error": "In our tests on 61 crystals, our DFT code and VASP agreed within 0.05 eV on a centre and 1 point on a share nine times in ten, but another choice of orbitals often changes a share by 10 to 60% of itself, and typically moves a centre by 0.1 eV, or by 0.3 for an early metal's d and 0.7 for a metal's p."}, "notes": ["Our DFT code projects the states on free atoms' orbitals, made orthogonal by Löwdin's method, and our own script averages over energy, so counts and shares are approximate.", "A shell's centre is the mean energy of the middle 80% of its filled states, over all its element's atoms, and its marks are the means around their 10% and 90% points. Its count includes its share of the bonds, so a formally empty shell has one too.", "Energies are from the valence-band top, and states are counted down to −12 eV. A shell may have gaps between its marks, so its centre is a mean and needn't be a level. Weight in a distant band can pull a mark far out, and the centre too.", "The shares of the highest filled and the lowest empty state are means over any states that are degenerate with them. Those within 0.3 eV can differ, since a flatter band nearby can outweigh that state.", "The rest of the states lies in shells that aren't named, such as most elements' outer s, or in no orbital, as between the atoms.", "The remaining notes are on the crystal's structure and ground state.", "In a crystal of molecules, the gap in r²SCAN+rVV10 was typically 35 to 45% narrower than by G₀W₀ in our tests."], "caution": "Some of these results are doubtful; see the notes after them.", "values": {"filled_shells": {"C 2p": {"electrons_per_atom": 2.0, "centre_eV": -6.78, "lower_mark_eV": -10.7, "upper_mark_eV": -2.6}, "H 1s": {"electrons_per_atom": 0.5, "centre_eV": -8.13, "lower_mark_eV": -10.8, "upper_mark_eV": -4.9}, "O 2p": {"electrons_per_atom": 4.6, "centre_eV": -3.3, "lower_mark_eV": -8.2, "upper_mark_eV": -0.5}, "N 2p": {"electrons_per_atom": 3.5, "centre_eV": -5.36, "lower_mark_eV": -10.2, "upper_mark_eV": -1.3}}, "shares_within_0.3_eV_of_the_valence_band_top_percent": {"N 2p": 51, "O 2p": 37, "C 2p": 11, "the rest": 1}, "shares_within_0.3_eV_of_the_conduction_band_bottom_percent": {"N 2p": 66, "C 2p": 25, "O 2p": 4, "H 1s": 1, "the rest": 5}, "shares_of_the_highest_filled_state_percent": {"N 2p": 52, "O 2p": 35, "C 2p": 12, "the rest": 1}, "shares_of_the_lowest_empty_state_percent": {"N 2p": 64, "C 2p": 31, "O 2p": 1, "the rest": 4}}, "structure": {"cell": {"a": 3.484, "b": 8.163, "c": 11.191, "alpha": 102.34, "beta": 98, "gamma": 87.76}, "sites": [["C", "2i", 0.0375, 0.0779, 0.044], ["C", "2i", 0.4481, 0.252, 0.706], ["H", "2i", 0.0851, 0.7677, 0.5021], ["H", "2i", 0.2493, 0.0344, 0.7368], ["H", "2i", 0.3367, 0.2865, 0.8841], ["H", "2i", 0.3118, 0.5549, 0.3481], ["H", "2i", 0.3942, 0.022, 0.5922], ["H", "2i", 0.5369, 0.459, 0.843], ["H", "2i", 0.5173, 0.7131, 0.5609], ["O", "2i", 0.0592, 0.3416, 0.3153], ["N", "2i", -0.031, 0.1035, 0.1619], ["N", "2i", 0.0796, 0.2619, 0.2051], ["N", "2i", 0.1807, 0.2126, 0.0175], ["N", "2i", 0.2072, 0.3302, 0.1207], ["N", "2i", 0.4249, 0.3411, 0.8183], ["N", "2i", 0.3717, 0.7678, 0.4935], ["N", "2i", 0.335, 0.0933, 0.6735], ["N", "2i", 0.431, 0.672, 0.3774]], "relaxed_in": "r²SCAN+rVV10", "starting_structure": "a calculated one from the Materials Cloud three-dimensional crystals database, as copied in the data set Massive Atomic Diversity"}, "ground_state": {"method": "r²SCAN+rVV10", "program": "our DFT code", "energy_above_hull_meV_per_atom": 263, "magnetic_order": "none"}, "notes_on_the_results": {"notes": ["What a shell has below the lowest energy that is counted, as in the 2s bands of N, O and F, is left out, so its count can be short. That limit may run through a band here, so the marks and centres of C 2p, H 1s and N 2p may depend on it.", "The remaining notes are on the crystal's structure and ground state.", "The crystal's relaxation moved far from the starting structure."]}, "run_times": {"this_property": ["Our DFT code, r²SCAN+rVV10 single point with density of states (36 atoms, 84 k-points, 560-point k-mesh for the density of states): 28 s on 16 vCPUs (AMD EPYC)."]}}